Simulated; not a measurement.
{"formula": "GdPuO4", "space_group": "I4_1/amd", "property": "band gap", "method": {"name": "HSE06, without phonons or spin–orbit coupling", "program": "dft", "known_error": "We have no test on such magnets, and in our tests on four magnetic dioxides of actinides HSE06 missed the measured gap by 0.3 eV on average."}, "notes": ["Spin–orbit coupling, which is left out, splits a partly filled f shell, and may change this gap markedly.", "The remaining notes are on the crystal's structure and ground state.", "A partly filled 5f shell has several states in r²SCAN, and a calculation can end in one that is up to 0.1 eV per atom above the lowest, with another gap and another ranking of the magnetic orders.", "r²SCAN puts the filled 5f levels of plutonium too high and the empty ones too low, so the real gap may be much wider than r²SCAN's, as it was by 1.5 to 2 eV in our tests of three dioxides.", "r²SCAN can choose the wrong magnetic order, or give one to a crystal that really has none."], "caution": "The crystal's structure or ground state is in some doubt; see the notes after the results.", "structure": {"origin_choice": 2, "cell": {"a": 5.373, "c": 10.633}, "sites": [["Gd", "4a", 0, 0.75, 0.125], ["Pu", "4b", 0, 0.25, 0.375], ["O", "16f", 0.2665, 0, 0]], "relaxed_in": "r²SCAN", "starting_structure": "a guess, made by putting other elements into another crystal's structure, and relaxing or resizing it with learned potentials"}, "values": {"band_gap_eV": 1.55, "gap_type": "direct", "valence_top_at": "Γ", "conduction_bottom_at": "Γ", "least_direct_gap_eV": 1.55, "band_gap_with_spin_orbit_eV": null}, "ground_state": {"method": "r²SCAN", "program": "dft", "energy_above_hull_meV_per_atom": 0, "band_gap_eV": 0.44, "band_gap_with_spin_orbit_eV": 0.51, "magnetic_order": "ferromagnetic"}, "notes_on_the_results": {"notes": ["Both edges belong to the majority spin.", "HSE06 with spin–orbit coupling isn't set up here for magnets. The change that the coupling makes in r²SCAN would leave a gap of 1.62 eV, but what it does to this partly filled shell there needn't hold in HSE06.", "The remaining notes are on the crystal's structure and ground state.", "The ground state's moments on plutonium are the spins alone, without the orbital moments that spin–orbit coupling brings. The real moments on plutonium, and their order, may be quite different, or they may vanish.", "The gap depends on the magnetic order: on the k-points of the final runs in r²SCAN, an order with opposed spins at +7.5 meV per Gd or Pu atom has a gap about 0.4 eV wider than the given order's."]}, "run_times": {"this_property": ["HSE06 single point with band energies, 2 runs (12 atoms, 75 k-points, bands at 4 k-points, spin-polarised): 3.1 to 4.2 min each on 16 vCPUs (Intel Xeon).", "PBEsol+U single point, 2 runs (12 atoms, 16 k-points, spin-polarised): 7 to 62 s each on 4 vCPUs (Intel Xeon).", "PBEsol+U search for the lowest filling of the orbitals (12 atoms, 16 k-points, spin-polarised, light settings): 48 s on 4 vCPUs (Intel Xeon).", "Together these used 2.1 vCPU-hours."]}}